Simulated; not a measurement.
{"formula": "Y3GeSe2", "space_group": "P-3m1", "property": "Bader charges", "method": {"name": "r²SCAN, with Bader's analysis of the density", "program": "our DFT code", "known_error": "In our tests on over 100 crystals, our DFT code's and VASP's mean charges of an element differed by 0.01 e in the median, and by about 0.3 e at most, in perchlorates, where our DFT code's match a calculation with all the electrons."}, "notes": ["Sites are numbered by element in the order of the structure's list, and are given only where an element's atoms differ by 0.05 e or more.", "A Bader charge is not an oxidation state: in a salt it's usually smaller, and in an alloy it also counts how the atoms share the space.", "Our own script averages the atoms' charges, and gives any maximum of the density on a bond between two like atoms of a non-metal or metalloid to those atoms.", "Electrons between the atoms, as in an electride, count as an atom's unless the density has a maximum there."], "structure": {"cell": {"a": 4.121, "c": 10.105}, "sites": [["Y", "1a", 0, 0, 0], ["Y", "2d", "1/3", "2/3", 0.3458], ["Ge", "1b", 0, 0, 0.5], ["Se", "2d", "1/3", "2/3", 0.8366]], "relaxed_in": "r²SCAN", "starting_structure": "a guess, made by putting other elements into another crystal's structure, and relaxing or resizing it with learned potentials"}, "values": {"mean_charges_e": {"Y": 1.74, "Ge": -2.11, "Se": -1.56}, "charges_of_unlike_sites_e": {"Y1": 1.8, "Y2": 1.72}, "mean_basin_volumes_Å3": {"Y": 16.2, "Ge": 34.1, "Se": 33.0}}, "ground_state": {"method": "r²SCAN", "program": "our DFT code", "energy_above_hull_meV_per_atom": 54, "magnetic_order": "none"}, "notes_on_the_results": {"notes": ["The remaining notes are on the crystal's structure and ground state.", "The crystal lies 54 meV per atom above another structure of this formula, one from OQMD in space group Immm."]}, "run_times": {"this_property": ["Our DFT code, r²SCAN single point with Bader charges (6 atoms, 576 k-points): 28 s on 4 vCPUs (Intel Xeon)."]}}